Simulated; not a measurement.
{"formula": "CsAu", "space_group": "Pm-3m", "property": "formation and cohesive energy", "units": {"formation energy": "eV per atom", "cohesive energy": "eV per atom"}, "notes": ["The measured volume is a single paper's, mostly at room temperature, and other papers' can differ from it by 1 or 2%.", "These energies are for 0 K, without zero-point motion, and without spin–orbit coupling unless their method names it.", "The starting structure is a measured one from the Crystallography Open Database, with 2 atoms in the primitive cell.", "A method without structure_from relaxed the crystal itself. Its time sums all of its runs on this crystal, with any search of magnetic orders. A method with structure_from starts from that ground state, whose runs its time leaves out, and so does one with relaxed_again_from, which then relaxes the crystal by its own method. Runs on elements and free atoms, which many crystals share, are mostly left out too. Machines differ, so like runs' times can differ severalfold. K-points are counted before symmetry."], "calculated": {"the local density approximation": [{"method": "LDA", "program": "our DFT code", "notes": ["Its PAW files were made for PBE, and in tests two programs' LDA formation energies typically differed by 0.01 eV per atom, and by 0.02 in oxides."], "values": {"formation energy": -0.188}, "volume_above_measured_percent": -14.2, "vCPU_hours": 0.011, "longest_run": "Our DFT code, LDA relaxation (2 atoms, 256 k-points, 8 steps): 4 s on 4 vCPUs (AMD EPYC)"}], "GGAs": [{"method": "AM05", "program": "VASP 6.6.1", "values": {"formation energy": -0.152}, "volume_above_measured_percent": 1.0}, {"method": "BLYP", "program": "our DFT code", "values": {"formation energy": -0.645}, "volume_above_measured_percent": 22.7, "vCPU_hours": 0.017, "longest_run": "Our DFT code, BLYP relaxation (2 atoms, 108 k-points, 9 steps): 5 s on 4 vCPUs (AMD EPYC)"}, {"method": "PBE", "program": "VASP 6.6.1", "values": {"formation energy": -0.332}, "volume_above_measured_percent": 8.3}, {"method": "PBE", "program": "our DFT code", "values": {"formation energy": -0.321}, "volume_above_measured_percent": 8.3, "vCPU_hours": 0.012, "longest_run": "Our DFT code, PBE relaxation (2 atoms, 108 k-points, 8 steps): 3 s on 4 vCPUs (AMD EPYC)"}, {"method": "PBEsol", "program": "our DFT code", "values": {"formation energy": -0.172}, "volume_above_measured_percent": -6.7, "vCPU_hours": 0.0089, "longest_run": "Our DFT code, PBEsol relaxation (2 atoms, 108 k-points, 6 steps): 3 s on 4 vCPUs (AMD EPYC)"}, {"method": "PBEsol", "program": "VASP 6.6.1", "values": {"formation energy": -0.183}, "volume_above_measured_percent": -6.5}, {"method": "revPBE", "program": "our DFT code", "values": {"formation energy": -0.376}, "volume_above_measured_percent": 22.6, "vCPU_hours": 0.02, "longest_run": "Our DFT code, revPBE single point (2 atoms, 108 k-points, spin-polarised): 6 s on 4 vCPUs (Intel Xeon)"}, {"method": "RPBE", "program": "our DFT code", "values": {"formation energy": -0.406}, "volume_above_measured_percent": 27.5, "vCPU_hours": 0.02, "longest_run": "Our DFT code, RPBE single point (2 atoms, 108 k-points, spin-polarised): 5 s on 4 vCPUs (Intel Xeon)"}], "GGAs with dispersion forces": [{"method": "BEEF-vdW", "program": "VASP 6.6.1", "values": {"formation energy": -0.52}, "volume_above_measured_percent": 17.4}, {"method": "optB86b-vdW", "program": "VASP 6.6.1", "values": {"formation energy": -0.367}, "volume_above_measured_percent": -2.7}, {"method": "optB88-vdW", "program": "VASP 6.6.1", "values": {"formation energy": -0.492}, "volume_above_measured_percent": -0.2}, {"method": "PBE+D3", "program": "our DFT code", "values": {"formation energy": -0.221}, "volume_above_measured_percent": -1.3, "vCPU_hours": 0.01, "longest_run": "Our DFT code, PBE+D3 relaxation (2 atoms, 500 k-points, 4 steps): 3 s on 4 vCPUs (AMD EPYC)"}, {"method": "rev-vdW-DF2", "program": "VASP 6.6.1", "values": {"formation energy": -0.367}, "volume_above_measured_percent": -1.2}, {"method": "revPBE+D3", "program": "our DFT code", "values": {"formation energy": -0.127}, "volume_above_measured_percent": 1.8, "vCPU_hours": 0.01, "longest_run": "Our DFT code, revPBE+D3 relaxation (2 atoms, 500 k-points, 4 steps): 3 s on 4 vCPUs (AMD EPYC)"}, {"method": "rVV10", "program": "VASP 6.6.1", "values": {"formation energy": -0.454}, "volume_above_measured_percent": -1.0}, {"method": "vdW-DF-cx", "program": "VASP 6.6.1", "values": {"formation energy": -0.286}, "volume_above_measured_percent": -5.3}, {"method": "vdW-DF2", "program": "VASP 6.6.1", "values": {"formation energy": -0.798}, "volume_above_measured_percent": 14.3}, {"method": "vdW-DF3-opt2", "program": "VASP 6.6.1", "values": {"formation energy": -0.363}, "volume_above_measured_percent": -3.0}], "meta-GGAs": [{"method": "LAK", "program": "VASP 6.6.1", "values": {"formation energy": -0.711}, "volume_above_measured_percent": 9.1}, {"method": "MS2", "program": "VASP 6.6.1", "values": {"formation energy": -0.101}, "volume_above_measured_percent": -0.3}, {"method": "revTPSS", "program": "VASP 6.6.1", "notes": ["In our tests this functional took one or more elements, which it isn't run on, to energies that seem too low by over 0.1 eV per atom. A compound could do the same."], "values": {"formation energy": -0.068}, "volume_above_measured_percent": -1.5}, {"method": "r²SCAN", "program": "our DFT code", "values": {"formation energy": -0.36, "cohesive energy": 2.41}, "volume_above_measured_percent": 1.2, "vCPU_hours": 0.026, "longest_run": "Our DFT code, r²SCAN relaxation (2 atoms, 500 k-points, 4 steps): 9 s on 4 vCPUs (Intel Xeon)"}, {"method": "r²SCAN", "program": "VASP 6.6.1", "values": {"formation energy": -0.371, "cohesive energy": 2.41}, "volume_above_measured_percent": 1.1}, {"method": "r²SCAN", "program": "ABINIT 10.8.3", "values": {"formation energy": -0.357}, "volume_above_measured_percent": 1.9}, {"method": "r²SCAN+D3", "program": "our DFT code", "values": {"formation energy": -0.32}, "volume_above_measured_percent": -2.8, "vCPU_hours": 0.02, "longest_run": "Our DFT code, r²SCAN+D3 single point with band energies (2 atoms, 128 k-points, bands at 50 k-points): 5 s on 4 vCPUs (Intel Xeon)"}, {"method": "r²SCAN+D4", "program": "our DFT code", "values": {"formation energy": -0.315}, "volume_above_measured_percent": -1.1, "vCPU_hours": 0.016, "longest_run": "Our DFT code, r²SCAN+D4 relaxation (2 atoms, 500 k-points, 4 steps): 4 s on 4 vCPUs (AMD EPYC)"}, {"method": "r²SCAN+rVV10", "program": "our DFT code", "values": {"formation energy": -0.317, "cohesive energy": 2.61}, "volume_above_measured_percent": -4.7, "vCPU_hours": 0.043, "longest_run": "Our DFT code, r²SCAN+rVV10 single point (2 atoms, 108 k-points, spin-polarised): 18 s on 4 vCPUs (Intel Xeon)"}, {"method": "r²SCAN-L", "program": "VASP 6.6.1", "notes": ["In our tests this functional took one or more elements, which it isn't run on, to energies that seem too low by over 0.1 eV per atom. A compound could do the same."], "values": {"formation energy": -0.441}, "volume_above_measured_percent": 2.6}, {"method": "SCAN", "program": "VASP 6.6.1", "values": {"formation energy": -0.43}, "volume_above_measured_percent": -0.2}, {"method": "r²SCAN+rVV10, corrected for spin–orbit coupling", "program": "our DFT code", "structure_from": "r²SCAN+rVV10", "spin_orbit_shift_from": {"formation energy": "r²SCAN+rVV10+SOC in our DFT code"}, "values": {"formation energy": -0.255}, "vCPU_hours": 0.0067, "longest_run": "Our DFT code, r²SCAN+rVV10+SOC single point with band energies (2 atoms, 5×5×5 k-mesh, bands at 7 k-points): 6 s on 4 vCPUs (AMD EPYC)"}, {"method": "r²SCAN, corrected for spin–orbit coupling", "program": "our DFT code", "structure_from": "r²SCAN", "spin_orbit_shift_from": {"formation energy": "r²SCAN+SOC in our DFT code"}, "values": {"formation energy": -0.299}, "vCPU_hours": 0.0033, "longest_run": "Our DFT code, r²SCAN+SOC single point with band energies (2 atoms, 5×5×5 k-mesh, bands at 9 k-points): 3 s on 4 vCPUs (AMD EPYC)"}], "hybrid functionals": [{"method": "B3LYP", "program": "our DFT code", "values": {"formation energy": -0.601}, "volume_above_measured_percent": 19.8, "vCPU_hours": 0.17, "longest_run": "Our DFT code, B3LYP relaxation (2 atoms, 54 k-points, 5 steps): 26 s on 16 vCPUs (AMD EPYC)"}, {"method": "HSE06", "program": "our DFT code", "values": {"formation energy": -0.261}, "volume_above_measured_percent": 8.9, "vCPU_hours": 0.13, "longest_run": "Our DFT code, HSE06 relaxation (2 atoms, 54 k-points, 5 steps): 12 s on 16 vCPUs (AMD EPYC)"}, {"method": "HSE06", "program": "VASP 6.6.1", "values": {"formation energy": -0.266}, "volume_above_measured_percent": 9.0}, {"method": "HSE06+D3", "program": "our DFT code", "values": {"formation energy": -0.178}, "volume_above_measured_percent": -6.2, "vCPU_hours": 0.14, "longest_run": "Our DFT code, r²SCAN+rVV10 single point (2 atoms, 108 k-points, spin-polarised): 18 s on 4 vCPUs (Intel Xeon)"}, {"method": "HSEsol", "program": "our DFT code", "values": {"formation energy": -0.169}, "volume_above_measured_percent": -2.5, "vCPU_hours": 0.2, "longest_run": "Our DFT code, HSEsol relaxation (2 atoms, 54 k-points, 4 steps): 33 s on 16 vCPUs (AMD EPYC)"}, {"method": "PBE0", "program": "our DFT code", "values": {"formation energy": -0.283}, "volume_above_measured_percent": 8.3, "vCPU_hours": 0.1, "longest_run": "Our DFT code, PBE0 relaxation (2 atoms, 54 k-points, 5 steps): 12 s on 16 vCPUs (AMD EPYC)"}, {"method": "r²SCAN0", "program": "our DFT code", "values": {"formation energy": -0.351}, "volume_above_measured_percent": 3.5, "vCPU_hours": 0.26, "longest_run": "Our DFT code, r²SCAN0 relaxation (2 atoms, 54 k-points, 4 steps): 46 s on 16 vCPUs (AMD EPYC)"}, {"method": "r²SCANh", "program": "our DFT code", "values": {"formation energy": -0.358}, "volume_above_measured_percent": 2.2, "vCPU_hours": 0.11, "longest_run": "Our DFT code, r²SCAN relaxation (2 atoms, 500 k-points, 4 steps): 9 s on 4 vCPUs (Intel Xeon)"}, {"method": "HSE06, corrected for spin–orbit coupling", "program": "our DFT code", "structure_from": "HSE06", "spin_orbit_shift_from": {"formation energy": "r²SCAN+SOC in our DFT code"}, "values": {"formation energy": -0.199}, "vCPU_hours": 0.074, "longest_run": "Our DFT code, HSE06+SOC single point with band energies (2 atoms, 54 k-points, bands at 1 k-point): 16 s on 16 vCPUs (AMD EPYC)"}]}, "without_a_value": [{"methods": ["OFR2 in VASP"], "why": "Our set-up doesn't run it."}]}